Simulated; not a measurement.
{"formula": "Na5Dy4Si4O16F", "space_group": "I-4", "property": "Bader charges", "method": {"name": "r²SCAN, with Bader's analysis of the density", "program": "our DFT code", "known_error": "In our tests on ten compounds of lanthanides with 4f in the core, our DFT code's charge on the lanthanide was 0.03 to 0.08 e higher than VASP's, and no other element's differed by more."}, "notes": ["A Bader charge is not an oxidation state: in a salt it's usually smaller, and in an alloy it also counts how the atoms share the space.", "Our own script averages the atoms' charges, and gives any maximum of the density on a bond between two like atoms of a non-metal or metalloid to those atoms.", "The remaining notes are on the crystal's structure and ground state.", "Dy is calculated as trivalent, with its 4f electrons held in the core, so their moment and levels are left out. Its PAW file is pslibrary's, regenerated with an added f projector that was set by agreement with VASP.", "The gap in r²SCAN is usually too narrow, but the 4f levels that are left out, above all Pr's and Tb's, can really lie inside a wide gap, and make the real one narrower still."], "values": {"mean_charges_e": {"Na": 0.89, "Dy": 2.25, "Si": 3.3, "O": -1.61, "F": -0.85}, "mean_basin_volumes_Å3": {"Na": 8.5, "Dy": 12.8, "Si": 2.7, "O": 15.2, "F": 11.5}}, "structure": {"cell": {"a": 11.538, "c": 5.396}, "sites": [["Na", "2a", 0, 0, 0], ["Na", "8g", 0.0891, 0.3946, 0.4897], ["Dy", "8g", 0.1155, 0.8179, 0.4759], ["Si", "8g", 0.1039, 0.247, 0.9888], ["O", "8g", 0.0336, 0.2071, 0.7414], ["O", "8g", 0.0488, 0.1853, 0.2322], ["O", "8g", 0.1097, 0.3873, 0.0179], ["O", "8g", 0.2034, 0.7636, 0.0676], ["F", "2b", 0, 0, 0.5]], "relaxed_in": "r²SCAN", "starting_structure": "a calculated one from the Materials Project"}, "ground_state": {"method": "r²SCAN", "program": "our DFT code", "energy_above_hull_meV_per_atom": 0, "magnetic_order_without_4f_moments": "none"}, "run_times": {"this_property": ["Our DFT code, r²SCAN single point with Bader charges (30 atoms, 160 k-points): 29 s on 16 vCPUs (AMD EPYC)."]}}